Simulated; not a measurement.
{"formula": "BaIn2P2", "space_group": "P2_1/m", "property": "lattice thermal conductivity", "of": {"temperature_K": 600}, "method": {"name": "the phonons' Boltzmann equation with three-phonon, four-phonon and isotope scattering, and wave-like tunnelling between branches, on forces from r²SCAN+rVV10", "program": "The DFT code, phono3py 4.13 and FourPhonon 1.3, with our own scripts for the force constants", "known_error": "In our test of r²SCAN near 300 K on 44 crystals that are bonded in three dimensions, it lay typically 13% above single crystals' measured values and 50% above polycrystals', and one in ten was off by a factor of 2."}, "notes": ["The conductivity is a mean over directions, for the perfect lattice as it is at 0 K, whether or not that survives to this temperature.", "The force constants were fitted to the forces in 70 randomly displaced supercells, with Born charges found by perturbation theory with r²SCAN.", "The strongest bonds set the cubic forces' share, which says little of a loosely held atom.", "The carriers' medians are weighted by the heat that each mode carries, and that of the free path needn't be the product of the other two. These medians follow whichever modes still carry the heat, so more scattering can raise them.", "The carriers' speed along a direction is only its part that way, and the figures that name no direction are of the mean.", "Branches are counted from the lowest at each wavevector.", "The phonons' mesh has 325 wavevectors, and a listed mode's share of the heat is that of all its equivalent wavevectors together. The modes nearest Γ also stand for the longer waves that the mesh misses, so their shares, and those of the lowest frequencies, depend on the mesh.", "Tunnelling between branches is in the conductivity, and is left out of the shares of the heat and of the medians.", "An element's sites are numbered in the order in which the structure lists them.", "Wavevectors q are in the reciprocal axes of the conventional cell."], "caution": "The crystal's structure or ground state is in some doubt; see the notes after the results.", "structure": {"cell": {"a": 10.015, "b": 4.187, "c": 13.033, "beta": 95.31}, "sites": [["Ba", "2e", 0.0525, 0.25, 0.344], ["Ba", "2e", 0.66, 0.25, 0.9106], ["In", "2e", 0.0525, 0.25, 0.9041], ["In", "2e", 0.2724, 0.25, 0.7828], ["In", "2e", 0.4541, 0.25, 0.3365], ["In", "2e", 0.6872, 0.25, 0.467], ["P", "2e", 0.1079, 0.25, 0.1053], ["P", "2e", 0.1755, 0.25, 0.5888], ["P", "2e", 0.5773, 0.25, 0.1629], ["P", "2e", 0.7036, 0.25, 0.6669]], "relaxed_in": "r²SCAN+rVV10", "starting_structure": "a measured one from the Crystallography Open Database"}, "values": {"conductivity_W_per_m_K": 1.5, "conductivity_by_axis_W_per_m_K": {"a": 1.3, "b": 2.3, "c": 0.94}, "principal_conductivities_W_per_m_K": [0.85, 1.4, 2.3], "isotopically_pure_conductivity_W_per_m_K": 1.5, "conductivity_in_100_nm_grains_W_per_m_K": 1.2, "conductivity_by_axis_within_one_100_nm_grain_W_per_m_K": {"a": 1.1, "b": 1.8, "c": 0.75}, "frequency_below_which_heat_is_carried_in_100_nm_grains_cm-1": {"50%": 51, "90%": 105}, "percent_of_heat_by_the_lowest_three_branches_in_100_nm_grains": 43, "lattice_thermal_diffusivity_mm2_per_s": 1.0, "isochoric_heat_capacity_MJ_per_m3_K": 1.5, "heat_carriers": {"median_free_path_nm": 16, "median_speed_km_per_s": 1.7, "median_lifetime_ps": 8.5, "percent_of_heat_capacity_that_carries_half_the_heat": 1.4}, "heat_carriers_along_the_best_direction": {"median_speed_km_per_s": 1.4, "median_lifetime_ps": 7.6, "percent_of_heat_capacity_that_carries_half_the_heat": 1.1}, "heat_carriers_along_the_worst_direction": {"median_speed_km_per_s": 1.1, "median_lifetime_ps": 9.7, "percent_of_heat_capacity_that_carries_half_the_heat": 0.53}, "frequency_below_which_heat_is_carried_cm-1": {"50%": 42, "90%": 100}, "percent_of_heat_by_frequency_cm-1": {"0 to 20": 13, "20 to 40": 32, "40 to 60": 21, "60 to 80": 13, "80 to 100": 10, "100 to 120": 6, "over 120": 4}, "percent_of_heat_by_branch": {"1": 19, "2": 18, "3": 15, "4": 7, "5": 4, "6": 3, "7 to 60": 35}, "modes_that_carry_the_most_heat": [{"branch": 3, "at": "q = (0, 1/13, 1/5)", "equivalent_wavevectors": 4, "frequency_cm-1": 31, "speed_km_per_s": 3.8, "lifetime_ps": 23, "percent_of_heat": 3.5}, {"branch": 3, "at": "q = (0, 1/13, 0)", "equivalent_wavevectors": 2, "frequency_cm-1": 27, "speed_km_per_s": 4.3, "lifetime_ps": 28, "percent_of_heat": 3.5}, {"branch": 1, "at": "q = (0, 1/13, 0)", "equivalent_wavevectors": 2, "frequency_cm-1": 13, "speed_km_per_s": 2.1, "lifetime_ps": 64, "percent_of_heat": 1.9}, {"branch": 2, "at": "q = (1/5, 1/13, 0)", "equivalent_wavevectors": 4, "frequency_cm-1": 20, "speed_km_per_s": 2.2, "lifetime_ps": 31, "percent_of_heat": 1.8}, {"branch": 3, "at": "q = (1/5, 0, 0)", "equivalent_wavevectors": 2, "frequency_cm-1": 25, "speed_km_per_s": 3.5, "lifetime_ps": 19, "percent_of_heat": 1.7}, {"branch": 1, "at": "q = (0, 0, 1/5)", "equivalent_wavevectors": 2, "frequency_cm-1": 10, "speed_km_per_s": 1.9, "lifetime_ps": 78, "percent_of_heat": 1.5}, {"branch": 4, "at": "q = (1/5, 1/13, 0)", "equivalent_wavevectors": 4, "frequency_cm-1": 41, "speed_km_per_s": 3.4, "lifetime_ps": 11, "percent_of_heat": 1.4}, {"branch": 1, "at": "q = (1/5, 1/13, 0)", "equivalent_wavevectors": 4, "frequency_cm-1": 18, "speed_km_per_s": 1.8, "lifetime_ps": 35, "percent_of_heat": 1.3}], "heat_capacity_weighted_anharmonic_linewidth_percent_of_frequency": 2.4, "cubic_forces_at_classical_thermal_displacements_percent_of_harmonic": 27, "four_phonon_percent_of_heat_carrying_phonons_scattering": 14, "tunnelling_percent_of_conductivity": 11}, "ground_state": {"method": "r²SCAN+rVV10", "program": "dft", "energy_above_hull_meV_per_atom": 0, "magnetic_order": "none"}, "notes_on_the_results": {"notes": ["The direction of the lowest principal value lies 19° from the normal to a and b.", "The conductivity would be 19% higher without four-phonon scattering, and 1% lower in the relaxation-time approximation.", "Our own correction for the longest sound waves, which phono3py's mesh samples poorly, gives 11% of the conductivity.", "The grains' walls are taken to scatter every phonon. The conductivity in grains includes 0.17 W/(m K) of tunnelling, which was calculated again with the walls' scattering added to the modes' widths. The values by axis within one grain include tunnelling.", "Tunnelling isn't calculated again for the mean values without four-phonon scattering and with one isotope of each element, but is held at 0.17 W/(m K).", "By the fitted force constants, the lowest optical mode at Γ is 32 cm⁻¹, with 51% of its kinetic energy on In (25% on In2 and 16% on In1), 32% on Ba (25% on Ba2) and 17% on P; and the lowest mode of the waves that double the cell, at q = (0, 0, 1/2), is 20 cm⁻¹, moving the atoms mostly along a, with 54% of its kinetic energy on In (18% on In3 and 17% on In4), 32% on Ba (18% on Ba1 and 13% on Ba2) and 14% on P. Under 40 cm⁻¹ the fit can be off by tens of cm⁻¹, and can hide a weak instability. A mode can be low because its atoms are heavy, so these shares needn't show which atom is held most loosely.", "A separate calculation of its harmonic spectrum, by frozen waves, found no imaginary mode at its own wavevectors.", "The remaining notes are on the crystal's structure and ground state.", "Learned potentials relaxed some other structures of this formula and put them higher, and DFT didn't calculate them, so one may still be lower.", "At its size, the gap in r²SCAN+rVV10 is typically 20 to 40% too narrow, by our tests, and can be under half the real one."]}, "run_times": {"this_property": ["Drawing of randomly displaced supercells: 2 s on 4 vCPUs (AMD EPYC).", "r²SCAN+rVV10 single point, 74 runs: from 7 s (60 atoms, 4 k-points) to 61 s (100 atoms, 12 k-points) on 16 vCPUs (AMD EPYC), summing to 27 min.", "r²SCAN DFPT permittivity and Born charges with their ground state (20 atoms, 72 k-points, further k-points of its own for the field's response): 3.0 min on 16 vCPUs (AMD EPYC).", "phono3py and FourPhonon, phonon Boltzmann transport with three-phonon scattering and randomly sampled four-phonon processes, after a fit of force constants to given forces (20 atoms, 325 three-phonon q-points): 4.0 min on 16 vCPUs (AMD EPYC).", "Together these used 9.2 vCPU-hours."]}}